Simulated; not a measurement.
{"formula": "Y6NpO12", "space_group": "R-3", "property": "relaxed structure and formation energy", "method": {"name": "r²SCAN+U (U = 1 eV on Np)", "program": "dft", "known_error": "On 18 oxides and halides of Np and Pu in our tests, each left out of the fit of its elements' energies, it missed measured formation enthalpies by 0.04 eV per atom on average, but, partly against estimated enthalpies, it put some halides 0.05 to 0.27 too low."}, "notes": ["A learned potential took the relaxation's first steps, and DFT finished it. No distortion of lower symmetry was looked for, except any that an order of spins or orbitals brings, so the crystal may be unstable against one.", "The values with spin–orbit coupling rest on a further run, with no atom moved and the spins started along c. All the others leave it out.", "The hull is built from a list of measured and predicted phases of these elements, in the same method. Most of those were relaxed by a learned potential and then loosely by DFT, which in a few left the potential's cell as it was.", "The energies of the metals with a U, and of O₂, F₂ and Cl₂, each have a shift that is fitted to measured formation enthalpies.", "A label such as O1 counts that element's sites, in the structure's order.", "The formation energy is relative to hcp Y (ferromagnetic in r²SCAN, unlike the real metal; the moments lower that metal by about 40 meV per Y atom), Np's fitted energy and O₂'s fitted energy.", "Our list of phases has no other structure of this formula, so none was compared.", "The moments on neptunium are the spins alone, without the orbital moment, which opposes the spin and is usually as large or larger. The real moments on neptunium, and their order, may be quite different, or they may vanish.", "Neptunium has no stable isotope, so this crystal is radioactive.", "The formation energy isn't corrected for spin–orbit coupling.", "In our tests on NpO₂ and PuO₂, the gap in r²SCAN+U was 0.9 to 1.4 eV too narrow (against the measured gaps in McCleskey et al., J. Appl. Phys. 113, 013515, 2013).", "With spin–orbit coupling a gap in r²SCAN+U is usually too narrow, so it needn't be nearer the real one than the gap without.", "r²SCAN+U can choose the wrong magnetic order, or give one to a crystal that really has none."], "caution": "Some of these results are doubtful; see the notes after them.", "values": {"formation_energy_eV_per_atom": -3.826, "energy_above_hull_meV_per_atom": 0, "band_gap_eV": 2.81, "gap_is_direct": false, "least_direct_gap_eV": 2.83, "density_g_per_cm3": 6.0, "volume_Å3_per_atom": 14.01, "magnetic_order": "ferromagnetic", "kind_of_order_is_decided_in_this_method": false, "net_moment_μB_per_formula_unit": 1.0, "band_gap_with_spin_orbit_eV": 2.54, "dimensions_of_bonding": 3, "is_polar": false, "nearest_neighbours_Å": {"Np–O": 2.07, "Y–O": 2.21}, "neighbours": {"Y": "7 O (6 at 2.21 to 2.38 and 1 at 2.72 Å)", "Np": "6 O at 2.07 Å [NpO₆ octahedron, angles 84 to 96°]", "O1": "4 Y at 2.21 to 2.30 Å", "O2": "1 Np at 2.07 Å and 3 Y (1 at 2.37, 1 at 2.38 and 1 at 2.72 Å)"}, "shortest_distances_of_other_pairs_Å": {"Y–Y": 3.54, "Y–Np": 3.67}, "lowest_mixture_of_other_formulas": [{"formula": "Y2O3", "space_group": "Ia-3", "share_of_atoms": 0.526, "formation_energy_eV_per_atom": -3.96, "structure_is_from": "the Materials Project"}, {"formula": "Y2NpO6", "space_group": "P4_2/mnm", "share_of_atoms": 0.474, "formation_energy_eV_per_atom": -3.543, "structure_is_from": "Alexandria"}], "energy_above_that_mixture_meV_per_atom": -63}, "structure": {"cell": {"a": 9.914, "c": 9.384}, "sites": [["Y", "18f", 0.0384, 0.2516, 0.6418], ["Np", "3a", 0, 0, 0], ["O", "18f", 0.0304, 0.2213, 0.3985], ["O", "18f", 0.0372, 0.1949, 0.8869]], "relaxed_in": "r²SCAN+U (U = 1 eV on Np)", "before_relaxation": {"source": "a calculated one from the Alexandria database", "space_group": "R-3", "cell": {"a": 9.999, "c": 9.473}, "sites": [["Y", "18f", 0.038, 0.2516, 0.6413], ["Np", "3a", 0, 0, 0], ["O", "18f", 0.0303, 0.221, 0.3985], ["O", "18f", 0.0355, 0.1935, 0.8865]]}}, "notes_on_the_results": {"notes": ["Another state ties with parallel spins, which are shown by convention.", "The lowest orders that were compared lie within 1 meV per magnetic atom of each other, so in this method the crystal would order only below about 10 K, if at all, unless other pairs of spins couple more strongly.", "Through its 7 O, Y shares edges with 8 Y and 1 Np, and corners with 2 Y and 1 Np. Through its 6 O, Np shares edges with 6 Y, and corners with 6 Y.", "The relaxed crystal is itself among the listed phases, one built by analogy with a form of Y₆UO₁₂.", "The magnetic order is undecided, since the lowest states are too close to rank with confidence.", "Occupations of the f shells' natural orbitals, out of 1 for each spin, with U = 1 eV on Np: Np, majority 1.00, 0.37 × 3, 0.14, 0.12 × 2 and minority 0.28, 0.26 × 2, 0.13, 0.11 × 2, 0.00. These 5f orbitals are found without spin–orbit coupling, which would mix them, so the real states are combinations of them.", "The electrons with a U may settle in several states, and this is the lowest that a search found in this cell.", "The band gap runs from the top of the valence bands at a point near k = (0.54, 0.26, 0.09) in the minority spin to the bottom of the conduction bands at the zone-boundary point k = (0.5, 0, 0.5) in the other. The least direct gap within one spin lies at a point near k = (0.52, 0.27, 0.12). Here k is in the reciprocal axes of the conventional cell."]}, "run_times": {"relaxation_and_ground_state": ["The learned potential PET-OMat, first guess at the structure, which DFT may not use (19 atoms): 10 s on 4 vCPUs (AMD EPYC).", "r²SCAN+U single point, 7 runs (19 atoms): from 15 s (3×3×3 k-mesh, light settings) to 58 s (54 k-points, spin-polarised) on 4 vCPUs (Intel Xeon), summing to 3.8 min.", "r²SCAN+U single point, 6 runs (spin-polarised): from 19 s (38 atoms, 80 k-points) to 39 s (19 atoms, 54 k-points) on 16 vCPUs, summing to 2.8 min.", "r²SCAN+U search for the lowest filling of the orbitals, 2 runs (19 atoms, 3×3×3 k-mesh, spin-polarised, light settings): 21 s to 4.7 min each on 4 vCPUs (Intel Xeon).", "r²SCAN+U relaxation (19 atoms, 54 k-points, spin-polarised, 6 steps): 65 s on 16 vCPUs (Intel Xeon).", "r²SCAN+U single point with band energies, 3 runs (19 atoms, 160 k-points, spin-polarised): from 28 s (bands at 15 k-points) to 38 s (bands at 63 k-points) on 16 vCPUs (Intel Xeon), summing to 99 s.", "r²SCAN+U single point with band energies (19 atoms, 3×3×3 k-mesh, bands at 14 k-points, spin-polarised): 39 s on 4 vCPUs (Intel Xeon).", "r²SCAN+U+SOC single point with band energies, 2 runs (19 atoms, 3×3×3 k-mesh): 75 s (bands at 14 k-points) and 3.3 min (with a search for the band edges over many further k-points) on 16 vCPUs.", "Together these used 3.3 vCPU-hours."]}}